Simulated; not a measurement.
{"series": "on several surfaces: first InMe₃ binds at X–H and loses Me as CH₄; and in this step N₂H₄ replaces the grafted group's Me with NHNH₂, releasing CH₄", "what_changes": "the surface", "about": "These values are gathered from the members' own records, and the series may have further members that aren't given here. A pair of members is compared in the methods that have both. The methods disagree on it if two put it in opposite orders, each by more than any stated margin, and it's otherwise too close to tell if one is within that margin. Signs are counted likewise. A percentage is null where the mean size is within the margin. Agreement between methods doesn't show that they're right.", "quantities": [{"quantity": "the adsorption energy, in eV", "methods_and_checks": ["Plane-wave PAW DFT on slabs in VASP 6.6.1, with no zero-point terms. A learned potential proposed the structures, r²SCAN+rVV10 converged them, and any other method is a single point on those. This sort of step missed our check against measurements. Against 4 measured apparent activation energies, of silanes with silica's OH and of water with Al–CH₃, with zero-point terms added, r²SCAN+rVV10 was off by 0.27 eV on average (31% of their mean size), and too low in 2. On the same structures the error was 0.26 eV (30%) in HSE06-D3(BJ), 0.28 eV (33%) in rev-vdW-DF2, 0.48 eV (56%) in RPBE. Of 5 differences over 0.3 eV between those cases, r²SCAN+rVV10 had the right sign in 3, and was off by 0.45 eV (55%) on average. One reference was measured in supercritical CO₂, and one is our slope through two measured rates. No barrier of a metal precursor, or on a nitride, was checked. As a rough test of energies, one molecule's ligand exchanges in r²SCAN+rVV10 released this share of a whole cycle's measured heat, which includes the film's condensation: 72% for Al₂O₃. These checks, and any counts of repeated searches, are from calculations in our DFT code, another code. On our DFT code's structures for 81 cases, VASP's barriers and energies differed from that code's by a mean 0.016 eV in r²SCAN+rVV10 (1.4% of their mean size), by 0.009 eV or less in HSE06-D3(BJ) and RPBE (under 1%), and by 0.031 eV in rev-vdW-DF2 (3%). In the 38 quickest of 64 cases that were repeated whole, r²SCAN+rVV10's values differed by a median 0.013 eV (1%). But three of those searches ended with another path or site, and had values up to fourfold, or 1.5 eV, apart. RPBE has no dispersion term, so can put a state that dispersion binds, as it does a large adsorbed molecule, far too high. The methods' agreement is therefore also counted without it. A value “on a cluster” is a hybrid's on the slab, corrected to the named method on a cluster that is cut from it, and so isn't independent of that hybrid's."], "members": [{"member": "α-cristobalite SiO₂(101) with 4.9 single silanols per nm²", "note": "Its own record lists a doubt. In its adsorbed state a bond of the surface's own has already changed.", "r²SCAN+rVV10": -1.04, "CCSD(T) on a cluster": -1.03, "HSE06-D3(BJ)": -1.02, "rev-vdW-DF2": -0.95, "RPBE": -0.55, "ωB97M-V on a cluster": -0.99}, {"member": "β-Si₃N₄(0001) with 6.0 NH₂ and 6.0 NH per nm²", "note": "Its own record lists a doubt. In its adsorbed state a bond of the surface's own has already changed.", "r²SCAN+rVV10": -0.76, "HSE06-D3(BJ)": -0.69, "rev-vdW-DF2": -0.76, "RPBE": -0.61, "ωB97M-V on a cluster": -0.66}], "agreement": {"margin": 0.03, "all methods but CCSD(T) on a cluster and RPBE and ωB97M-V on a cluster": {"on_each_member's_sign": {"agree": 2, "disagree": 0}, "on_each_pair's_order": {"agree": 1, "disagree": 0}}, "all methods": {"on_each_member's_sign": {"agree": 2, "disagree": 0}, "on_each_pair's_order": {"agree": 0, "disagree": 1}}, "HSE06-D3(BJ) against r²SCAN+rVV10": {"on_each_member's_sign": {"agree": 2, "disagree": 0}, "on_each_pair's_order": {"agree": 1, "disagree": 0}, "mean_difference": 0.045, "mean_absolute_difference_as_percent_of_the_mean_size": 5.0, "mean_absolute_difference_in_changes_between_members_as_percent_of_their_mean_size": 17.9}, "rev-vdW-DF2 against r²SCAN+rVV10": {"on_each_member's_sign": {"agree": 2, "disagree": 0}, "on_each_pair's_order": {"agree": 1, "disagree": 0}, "mean_difference": 0.045, "mean_absolute_difference_as_percent_of_the_mean_size": 5.0, "mean_absolute_difference_in_changes_between_members_as_percent_of_their_mean_size": 32.1}, "RPBE against r²SCAN+rVV10": {"on_each_member's_sign": {"agree": 2, "disagree": 0}, "on_each_pair's_order": {"agree": 0, "disagree": 1}, "mean_difference": 0.32, "mean_absolute_difference_as_percent_of_the_mean_size": 35.6, "mean_absolute_difference_in_changes_between_members_as_percent_of_their_mean_size": 121.4}, "ωB97M-V on a cluster against r²SCAN+rVV10": {"on_each_member's_sign": {"agree": 2, "disagree": 0}, "on_each_pair's_order": {"agree": 1, "disagree": 0}, "mean_difference": 0.075, "mean_absolute_difference_as_percent_of_the_mean_size": 8.3, "mean_absolute_difference_in_changes_between_members_as_percent_of_their_mean_size": 17.9}}}, {"quantity": "the reaction energy, in eV", "methods_and_checks": ["Plane-wave PAW DFT on slabs in VASP 6.6.1, with no zero-point terms. A learned potential proposed the structures, r²SCAN+rVV10 converged them, and any other method is a single point on those. This sort of step missed our check against measurements. Against 4 measured apparent activation energies, of silanes with silica's OH and of water with Al–CH₃, with zero-point terms added, r²SCAN+rVV10 was off by 0.27 eV on average (31% of their mean size), and too low in 2. On the same structures the error was 0.26 eV (30%) in HSE06-D3(BJ), 0.28 eV (33%) in rev-vdW-DF2, 0.48 eV (56%) in RPBE. Of 5 differences over 0.3 eV between those cases, r²SCAN+rVV10 had the right sign in 3, and was off by 0.45 eV (55%) on average. One reference was measured in supercritical CO₂, and one is our slope through two measured rates. No barrier of a metal precursor, or on a nitride, was checked. As a rough test of energies, one molecule's ligand exchanges in r²SCAN+rVV10 released this share of a whole cycle's measured heat, which includes the film's condensation: 72% for Al₂O₃. These checks, and any counts of repeated searches, are from calculations in our DFT code, another code. On our DFT code's structures for 81 cases, VASP's barriers and energies differed from that code's by a mean 0.016 eV in r²SCAN+rVV10 (1.4% of their mean size), by 0.009 eV or less in HSE06-D3(BJ) and RPBE (under 1%), and by 0.031 eV in rev-vdW-DF2 (3%). In the 38 quickest of 64 cases that were repeated whole, r²SCAN+rVV10's values differed by a median 0.013 eV (1%). But three of those searches ended with another path or site, and had values up to fourfold, or 1.5 eV, apart. RPBE has no dispersion term, so can put a state that dispersion binds, as it does a large adsorbed molecule, far too high. The methods' agreement is therefore also counted without it. A value “on a cluster” is a hybrid's on the slab, corrected to the named method on a cluster that is cut from it, and so isn't independent of that hybrid's."], "members": [{"member": "α-cristobalite SiO₂(101) with 4.9 single silanols per nm²", "note": "Its own record lists a doubt.", "r²SCAN+rVV10": -0.68, "HSE06-D3(BJ)": -0.58, "rev-vdW-DF2": -0.62, "RPBE": -0.54}, {"member": "β-Si₃N₄(0001) with 6.0 NH₂ and 6.0 NH per nm²", "note": "Its own record lists a doubt.", "r²SCAN+rVV10": -0.96, "HSE06-D3(BJ)": -0.84, "rev-vdW-DF2": -0.89, "RPBE": -0.68}], "agreement": {"margin": 0.03, "all methods but RPBE": {"on_each_member's_sign": {"agree": 2, "disagree": 0}, "on_each_pair's_order": {"agree": 1, "disagree": 0}}, "all methods": {"on_each_member's_sign": {"agree": 2, "disagree": 0}, "on_each_pair's_order": {"agree": 1, "disagree": 0}}, "HSE06-D3(BJ) against r²SCAN+rVV10": {"on_each_member's_sign": {"agree": 2, "disagree": 0}, "on_each_pair's_order": {"agree": 1, "disagree": 0}, "mean_difference": 0.11, "mean_absolute_difference_as_percent_of_the_mean_size": 13.4, "mean_absolute_difference_in_changes_between_members_as_percent_of_their_mean_size": 7.1}, "rev-vdW-DF2 against r²SCAN+rVV10": {"on_each_member's_sign": {"agree": 2, "disagree": 0}, "on_each_pair's_order": {"agree": 1, "disagree": 0}, "mean_difference": 0.065, "mean_absolute_difference_as_percent_of_the_mean_size": 7.9, "mean_absolute_difference_in_changes_between_members_as_percent_of_their_mean_size": 3.6}, "RPBE against r²SCAN+rVV10": {"on_each_member's_sign": {"agree": 2, "disagree": 0}, "on_each_pair's_order": {"agree": 1, "disagree": 0}, "mean_difference": 0.21, "mean_absolute_difference_as_percent_of_the_mean_size": 25.6, "mean_absolute_difference_in_changes_between_members_as_percent_of_their_mean_size": 50.0}}}]}